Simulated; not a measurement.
{"formula": "La2Ni3CuSn4", "space_group": "P-4m2", "property": "plasma frequency and Fermi velocity", "method": {"name": "r²SCAN", "program": "The DFT code and BoltzTraP2 26.3.1", "known_error": "In our tests on 28 metals, its plasma frequencies missed the measured ones by 13% in the median and were mostly too high, most of all in the magnets Fe and FeSn, at 1.7 and 2.6 times the measured."}, "notes": ["BoltzTraP2 interpolated the bands from 654 irreducible k-points. The sums over the Fermi surface are at 300 K, without spin–orbit coupling. The plasma frequency is Drude's, unscreened. All electrons are taken to have one mean free path λ, which isn't calculated. Correlations that make electrons heavier are left out."], "values": {"plasma_frequency_eV": 4.52, "rms_fermi_velocity_1e5_m_per_s": 5.8, "resistivity_times_mean_free_path_1e-16_ohm_m2": 14.3, "lowest_plasma_frequency_eV": 4.0, "highest_plasma_frequency_eV": 4.77, "resistivity_times_mean_free_path_along_best_axis_1e-16_ohm_m2": 12.7, "resistivity_times_mean_free_path_along_worst_axis_1e-16_ohm_m2": 19.4}, "structure": {"cell": {"a": 4.475, "c": 10.255}, "sites": [["La", "2g", 0, 0.5, 0.2416], ["Ni", "1a", 0, 0, 0], ["Ni", "2g", 0, 0.5, 0.6243], ["Cu", "1b", 0.5, 0.5, 0], ["Sn", "1c", 0.5, 0.5, 0.5], ["Sn", "1d", 0, 0, 0.5], ["Sn", "2g", 0, 0.5, 0.8716]], "relaxed_in": "r²SCAN", "starting_structure": "a calculated one from the Alexandria database"}, "ground_state": {"method": "r²SCAN", "program": "dft", "energy_above_hull_meV_per_atom": 4, "magnetic_order": "none"}, "notes_on_the_results": {"notes": ["The plasma frequency is 4.77 eV in the ab plane and 4.00 along c, with a root mean square of 4.52. On their own k-mesh, these sums have 0.48 states per eV and atom at the Fermi level.", "The resistivity times λ is 12.7 × 10⁻¹⁶ Ω m² in the ab plane and 19.4 along c, with a harmonic mean of 14.3."]}, "run_times": {"this_property": ["r²SCAN single point with band energies (10 atoms, 256 k-points, bands at 50 k-points): 33 s on 4 vCPUs (AMD EPYC).", "r²SCAN single point with band energies, 6 runs (10 atoms, 256 k-points): from 13 s (bands at 105 k-points) to 47 s (bands at 320 k-points) on 16 vCPUs (AMD EPYC), summing to 3.1 min.", "BoltzTraP2, band interpolation and Boltzmann transport, 4 runs (10 atoms, 6 bands): from 4 s (50 irreducible k-points) to 6 s (654 irreducible k-points) on 4 vCPUs (AMD EPYC), summing to 20 s.", "Together these used 53 vCPU-minutes."]}}